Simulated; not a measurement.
{"formula": "Bi4V2O11", "space_group": "Cm", "property": "electronic permittivity and Born charges", "method": {"name": "HSE06 perturbation theory, with the ions held, on the structure from r²SCAN", "program": "dft", "known_error": "In our tests of HSE06 on 19 crystals without moments, the electronic permittivity was typically 2% from the measured one, and at worst 35% too low."}, "notes": ["The indices and the reflectance, at normal incidence, hold well below the gap and above the vibrations, and the polarisability is by Clausius and Mossotti's relation. A single permittivity is a mean over directions, and the single index and the reflectance follow from the mean electronic permittivity. The principal indices are listed lowest first, and the birefringence is their spread.", "Tensors have x along a and y in the plane of a and b, and a Born tensor is that of the atom at its site's listed position, with a row for each direction of the field. An element's sites are numbered in the structure's order.", "The structure's stability wasn't tested in HSE06.", "The values leave out spin–orbit coupling.", "The remaining notes are on the crystal's structure and ground state.", "With spin–orbit coupling a gap in r²SCAN is usually too narrow, so it needn't be nearer the real one than the gap without."], "caution": "The crystal's structure or ground state is in some doubt; see the notes after the results.", "values": {"electronic_permittivity": 5.18, "refractive_index": 2.28, "principal_refractive_indices": [2.251, 2.266, 2.308], "birefringence": 0.057, "reflectance_below_the_gap": 0.152, "electronic_polarisability_Å3_per_formula_unit": 33.6, "electronic_permittivity_tensor": [[5.16, 0, 0.12], [0, 5.14, 0], [0.12, 0, 5.24]], "born_charges_e": [{"site": "Bi1", "mean": 5.1, "tensor": [[4.87, 0.03, 0.4], [0.88, 4.99, -0.58], [0.48, 0.12, 5.45]]}, {"site": "Bi2", "mean": 4.26, "tensor": [[5.01, 0.26, -0.12], [0.83, 3.45, -0.25], [-0.1, -0.18, 4.33]]}, {"site": "V1", "mean": 4.89, "tensor": [[4.04, 0, -0.01], [0, 5.36, 0], [0.47, 0, 5.28]]}, {"site": "V2", "mean": 4.71, "tensor": [[4.71, 0, 0.44], [0, 5.48, 0], [-0.28, 0, 3.93]]}, {"site": "O1", "mean": -1.93, "tensor": [[-2.76, 0, 1.3], [0, -1.13, 0], [1.14, 0, -1.91]]}, {"site": "O2", "mean": -2.49, "tensor": [[-3.15, 0, -1.9], [0, -1.08, 0], [-1.89, 0, -3.24]]}, {"site": "O3", "mean": -2.01, "tensor": [[-1.64, 0, 0.94], [0, -1.36, 0], [1.2, 0, -3.03]]}, {"site": "O4", "mean": -2.62, "tensor": [[-2.65, 1.78, -0.24], [1.92, -3.69, 0.52], [-0.25, 0.62, -1.53]]}, {"site": "O5", "mean": -2.92, "tensor": [[-3.24, 0.05, -0.23], [-0.41, -2.45, 0.12], [0.08, 0.18, -3.07]]}, {"site": "O6", "mean": -2.76, "tensor": [[-2.97, 0.72, -0.05], [0.12, -2.24, -0.56], [-0.38, -0.51, -3.08]]}, {"site": "O7", "mean": -2.64, "tensor": [[-1.61, -0.84, -0.16], [-0.95, -3.69, -1.79], [-0.14, -1.7, -2.62]]}]}, "measured": ["Measured on Bi2VO5.5 (alloy): refractive index 2.42 (visible range, exact wavelength not stated; sol-gel film annealed at 650 C, spectroscopic ellipsometry).", "Measured on Bi2VO5.5 (alloy): refractive index 2.4 (film, at 532 nm)."], "structure": {"cell": {"a": 5.68, "b": 15.153, "c": 5.63, "beta": 92.21}, "sites": [["Bi", "4b", 0, 0.1612, 0], ["Bi", "4b", 0.0706, 0.3238, 0.4774], ["V", "2a", 0.0725, 0, 0.5125], ["V", "2a", 0.502, 0, 0.9422], ["O", "2a", 0.2795, 0, 0.119], ["O", "2a", 0.3731, 0, 0.6435], ["O", "2a", 0.9185, 0, 0.7546], ["O", "4b", 0.132, 0.3988, -0.0022], ["O", "4b", 0.3007, 0.2471, 0.2246], ["O", "4b", 0.3202, 0.2501, 0.7071], ["O", "4b", 0.4914, 0.4023, 0.3817]], "relaxed_in": "r²SCAN", "starting_structure": "a calculated one from the Alexandria database"}, "ground_state": {"method": "r²SCAN", "program": "dft", "energy_above_hull_meV_per_atom": 17, "magnetic_order": "none"}, "notes_on_the_results": {"notes": ["The remaining notes are on the crystal's structure and ground state.", "The crystal's relaxation moved far from the starting structure.", "Such an estimate is often off by about 10 meV per atom. The estimate rests on a structure that a learned potential relaxed, and DFT didn't.", "Another structure of this formula, one from the Materials Project in space group P2_1/c, lies 11 meV per atom below the crystal.", "Without spin–orbit coupling, a wide gap in r²SCAN of an oxide of Bi is typically within about 10% of the measured edge of absorption."]}, "run_times": {"this_property": ["HSE06 single point (17 atoms, 24 k-points): 31 s on 16 vCPUs (AMD EPYC).", "HSE06 DFPT permittivity and Born charges with their ground state (17 atoms, 24 k-points): 11 min on 16 vCPUs (AMD EPYC).", "Together these used 3.0 vCPU-hours."]}}